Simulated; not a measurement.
{"material": "Pt₂Sn₃ on AlGaN₂(0001)", "family": "contacts to nitride semiconductors", "design": {"semiconductor": "AlGaN2", "face": "(0001)", "contact": "Pt2Sn3"}, "name": "Pt₂Sn₃ on AlGaN₂(0001)", "semiconductor": "AlGaN2", "semiconductor_face": "(0001)", "contact": "Pt2Sn3", "contact_structure": "relaxed from COD 1522860", "contact_space_group": "P6_3/mmc", "spin": "none, so any magnetic order is left out", "terminating_element": null, "segregated_element": null, "method": "Periodic cells of alternating semiconductor and contact, each with two interfaces and its own orientation of the contact, which takes the strain. The learned potential PET-MAD chose each cell's endings and arrangement. Our DFT code then relaxed all but the semiconductor's middle in r²SCAN (PAW, 480 eV). A barrier joins r²SCAN's Fermi level to the bulk's HSE06 band edges through the electrostatic potential in that middle, with spin–orbit coupling in the valence edge. It is the named face's, and the interface energy is the mean of that face's and the opposite one's. The interface energy is against the bulk semiconductor and the strained contact, whose strain energy is the learned potential's, at the chemical potentials given, which are in the middle of any range that is left free, and against the pure element for any added atoms. That with no reservoir has each cell at the potentials that favour it least, of those that the two crystals allow with the difference between the two mixed elements held as given. A relaxation has settled once its forces are under 0.12 eV/Å and the next step promises under 0.03 eV, or once they are under 0.35 eV/Å and two steps have gained under 0.03 eV.", "check_against_measurements": {"summary": "This method failed its comparison with measurements on such contacts. Against published electron barriers of 13 contacts on GaN and AlN, it was 1.16 eV off (root mean square), though studies of n-type and p-type layers differ by more than that among themselves. Within one study, the difference between two contacts was 1.00 eV off, which is worse than the 0.42 eV of predicting none. AlGaN₂, BN, most compounds and interface energies are unchecked. That comparison came before the search was made to favour stoichiometric faces, and a rerun of most of its cases was still worse than predicting none. The calculated gaps of GaN and AlN are 3.15 and 5.61 eV, against a measured 3.43 (Liu et al., MRS Proceedings) and 6.02 (Physical Review B 82, 075208, 2010). So these values are this method's, and aren't known to be a real contact's.", "properties": {}}, "notes": ["with one cell, the barrier is that of the arrangement found, and another search could give a different one", "across this face the ordered alloy is a stack of pure planes, and each face is tried with only three of its four endings, so which parent compound's layer the contact meets, and a surplus of up to a plane, needn't be a preference", "on this polar face the barrier is rough, as the potential's slope in the semiconductor's middle is followed in a straight line to the face", "every interface is clean and at 0 K; the search lets the outer 3 to 4 Å of each crystal mix, which for a reactive metal can take up most or all of the contact, as that may be only 11 Å thick", "the search is short and can miss the lowest arrangement, and the barriers have no image lowering or band bending", "the k-mesh is shifted to leave out the zone's centre, so states at a band's very edge aren't sampled; a negative barrier means that the Fermi level lies in the band, and its size is rough", "VASP supplied the band edges' small steps from the k-mesh to the true extrema, and the spin–orbit shift", "the two mixed elements' chemical potentials differ as the energies of formation of AlN and GaN do, or as nearly as the contact allows", "in choosing the cells, any more or less N than a stoichiometric face has was priced at whichever end of the semiconductor's range of chemical potentials favours it least", "AlGaN₂ is an ordered crystal, which stands for the alloy with equal parts", "the search could add or remove outer atoms, so the element that meets the contact needn't be the one that usually ends this face"], "electron_barrier_eV": 1.24, "hole_barrier_eV": 2.95, "hse06_band_gap_eV": 4.18, "interface_energy_J_per_m2": 1.46, "interface_energy_with_no_reservoir_J_per_m2": 1.65, "values_are": "means over the cells", "cells_without_a_result": 0, "barrier_standard_error_eV": 0.27, "barrier_standard_error_is": "from the 0.27 eV by which such a contact's cells usually scatter", "chemical_potentials_against_the_elements_eV": {"Al": -2.6, "Ga": -0.65, "N": -0.65, "Pt": -0.73, "Sn": -0.49}, "cells": [{"contact_face": "(0001)", "contact_strains_percent": [-4.8, -4.8], "area_angstrom2": 60.0, "formula": "Al28Ga35N63Pt18Sn24", "electron_barrier_eV": 1.24, "hole_barrier_eV": 2.95, "interface_energy_J_per_m2": 1.46, "rough_electron_barrier_at_the_opposite_face_eV": 2.49, "k_mesh": [4, 4, 1], "largest_force_eV_per_angstrom": 0.044, "relaxation_settled": true, "thickest_mixed_layer_angstrom": 0.0, "contact_atoms": 42, "contact_atoms_over_3.6_angstrom_from_the_semiconductors": 29, "structure_from_the_learned_potential": {"lattice_angstrom": [[-1.573, 8.172, 0.0], [-6.291, -5.448, 0.0], [-0.026, 1.551, 38.235]], "species": ["Sn", "Sn", "Sn", "Sn", "Pt", "Pt", "Pt", "Pt", "Pt", "Sn", "Sn", "Sn", "Sn", "N", "N", "N", "N", "N", "N", "N", "Ga", "Ga", "Ga", "Ga", "Ga", "Ga", "Ga", "N", "N", "N", "N", "N", "N", "N", "Al", "Al", "Al", "Al", "Al", "Al", "Al", "N", "N", "N", "N", "N", "N", "N", "Ga", "Ga", "Ga", "Ga", "Ga", "Ga", "Ga", "N", "N", "N", "N", "N", "N", "N", "Al", "Al", "Al", "Al", "Al", "Al", "Al", "N", "N", "N", "N", "N", "N", "N", "Ga", "Ga", "Ga", "Ga", "Ga", "Ga", "Ga", "N", "N", "N", "N", "N", "N", "N", "Al", "Al", "Al", "Al", "Al", "Al", "Al", "N", "N", "N", "N", "N", "N", "N", "Ga", "Ga", "Ga", "Ga", "Ga", "Ga", "Ga", "N", "N", "N", "N", "N", "N", "N", "Al", "Al", "Al", "Al", "Al", "Al", "Al", "N", "N", "N", "N", "N", "N", "N", "Ga", "Ga", "Ga", "Ga", "Ga", "Ga", "Ga", "Sn", "Sn", "Sn", "Pt", "Sn", "Pt", "Pt", "Pt", "Pt", "Sn", "Sn", "Sn", "Sn", "Pt", "Pt", "Pt", "Pt", "Sn", "Sn", "Sn", "Sn", "Sn", "Sn", "Sn", "Sn", "Pt", "Pt", "Pt", "Pt"], "cartesian_positions_angstrom": [[-6.275, -2.745, -15.376], [-3.956, 4.077, -15.379], [-7.066, 1.386, -15.379], [-3.145, 0.002, -15.314], [-1.574, 4.539, -14.06], [-0.551, 0.511, -13.907], [-3.999, -2.505, -13.908], [-4.889, 1.991, -13.909], [-3.148, -0.002, -12.68], [-5.771, -0.234, -12.633], [-3.205, 6.013, -12.634], [-2.035, 2.387, -12.634], [-6.291, 3.63, -12.191], [-3.138, 5.505, -10.538], [-1.629, 2.701, -10.538], [-6.246, -0.038, -10.539], [-7.753, 2.763, -10.514], [-4.741, -2.843, -10.515], [-3.146, -0.002, -10.491], [-4.808, 2.8, -10.513], [-1.574, 4.539, -9.926], [-1.514, -0.825, -9.884], [-4.676, -1.003, -9.885], [-3.248, 1.824, -9.884], [-4.7, 4.57, -9.802], [-6.273, 1.782, -9.802], [-6.328, -3.632, -9.801], [-1.573, 4.539, -7.944], [-1.558, -0.894, -7.914], [-4.713, -0.93, -7.914], [-3.166, 1.821, -7.914], [-6.288, 1.794, -7.859], [-6.31, -3.625, -7.858], [-4.702, 4.552, -7.859], [-3.146, -0.001, -7.339], [-4.719, 2.725, -7.305], [-3.128, 5.463, -7.323], [-4.719, -2.726, -7.305], [-6.286, -0.023, -7.323], [-1.57, 8.171, -7.305], [-1.595, 2.73, -7.323], [-4.719, -2.724, -5.418], [-6.291, -0.01, -5.432], [-3.147, 0.0, -5.441], [-4.72, 2.724, -5.419], [-0.001, 0.001, -5.419], [-1.583, 2.728, -5.431], [-3.138, 5.454, -5.431], [-6.296, -3.628, -4.76], [-1.574, 4.54, -4.756], [-4.716, -0.908, -4.759], [-6.292, 1.811, -4.76], [-1.575, -0.905, -4.759], [-3.148, 1.814, -4.759], [-4.714, 4.543, -4.76], [-6.291, -3.632, -2.798], [-1.573, 4.54, -2.798], [-4.718, -0.908, -2.798], [-6.291, 1.816, -2.798], [-1.573, -0.908, -2.798], [-3.145, 1.816, -2.798], [-4.718, 4.54, -2.798], [-4.718, -2.724, -2.226], [-6.291, 0.0, -2.226], [-3.145, 0.0, -2.226], [-4.718, 2.724, -2.226], [0.0, 0.0, -2.226], [-1.573, 2.724, -2.226], [-3.145, 5.448, -2.226], [-4.718, -2.724, -0.334], [-6.291, 0.0, -0.334], [-3.145, 0.0, -0.334], [-4.718, 2.724, -0.334], [0.0, 0.0, -0.334], [-1.573, 2.724, -0.334], [-3.145, 5.448, -0.334], [-6.291, -3.632, 0.334], [-1.573, 4.54, 0.334], [-4.718, -0.908, 0.334], [-6.291, 1.816, 0.334], [-1.573, -0.908, 0.334], [-3.145, 1.816, 0.334], [-4.718, 4.54, 0.334], [-6.291, -3.632, 2.3], [-1.573, 4.54, 2.3], [-4.718, -0.908, 2.3], [-6.291, 1.816, 2.3], [-1.573, -0.908, 2.3], [-3.145, 1.816, 2.3], [-4.718, 4.54, 2.3], [-4.718, -2.724, 2.872], [-6.291, 0.0, 2.872], [-3.145, 0.0, 2.872], [-4.718, 2.724, 2.872], [0.0, 0.0, 2.872], [-1.573, 2.724, 2.872], [-3.145, 5.448, 2.872], [-4.722, -2.725, 4.772], [-6.293, 0.002, 4.78], [-3.143, -0.0, 4.776], [-4.721, 2.722, 4.777], [-0.001, 0.003, 4.787], [-1.573, 2.728, 4.769], [-3.148, 5.449, 4.777], [-6.296, -3.622, 5.424], [-1.576, 4.538, 5.42], [-4.716, -0.91, 5.413], [-6.29, 1.816, 5.422], [-1.574, -0.91, 5.422], [-3.14, 1.82, 5.414], [-4.723, 4.541, 5.414], [-3.134, 1.822, 7.383], [-4.713, -0.915, 7.388], [-4.722, 4.537, 7.389], [-6.3, -3.618, 7.407], [-1.578, 4.539, 7.399], [-1.572, -0.91, 7.43], [-6.289, 1.812, 7.437], [-3.153, 5.427, 7.938], [-6.293, -5.422, 7.918], [-6.286, -0.032, 7.929], [-3.162, 0.02, 7.934], [-1.585, 2.734, 7.988], [-4.687, 2.73, 7.934], [-4.716, -2.728, 7.958], [-3.148, 0.029, 9.839], [-1.607, 2.772, 9.898], [-4.687, 2.713, 9.841], [-4.722, -2.744, 9.857], [-3.173, 5.431, 9.869], [-6.293, -5.425, 9.882], [-6.265, -0.031, 9.853], [-1.594, -0.907, 10.268], [-6.266, 1.803, 10.219], [-1.578, 4.591, 10.584], [-6.31, -3.571, 10.58], [-4.753, 4.514, 10.586], [-4.683, -0.942, 10.561], [-3.139, 1.814, 10.703], [-4.146, -0.841, 13.157], [-4.723, 3.727, 13.164], [-0.587, 1.94, 13.191], [-3.19, 1.612, 13.171], [-1.565, 5.946, 13.185], [-1.588, -0.401, 14.435], [-5.609, 1.143, 14.527], [-2.325, 3.83, 14.652], [-4.744, -2.953, 14.723], [-7.154, 2.897, 15.87], [-6.312, -1.099, 15.927], [-3.909, 5.619, 15.924], [-3.171, 1.522, 15.965], [-4.746, -2.983, 17.483], [-1.6, -0.275, 17.347], [-5.537, 1.112, 17.399], [-2.378, 3.818, 17.465], [-4.747, 3.363, 18.492], [-1.601, 6.112, 18.485], [-3.95, -0.697, 18.472], [-0.818, 1.97, 18.478], [-4.747, -2.985, 20.364], [-1.613, -0.263, 20.359], [-5.522, 1.102, 20.347], [-2.378, 3.808, 20.335], [-4.726, 3.357, 21.424], [-1.598, 6.086, 21.377], [-3.96, -0.703, 21.432], [-0.829, 1.999, 21.43]]}, "structure_relaxed_in_r2scan": {"lattice_angstrom": [[-1.573, 8.172, 0.0], [-6.291, -5.448, 0.0], [-0.043, 1.611, 38.155]], "species": ["Sn", "Sn", "Sn", "Sn", "Pt", "Pt", "Pt", "Pt", "Pt", "Sn", "Sn", "Sn", "Sn", "N", "N", "N", "N", "N", "N", "N", "Ga", "Ga", "Ga", "Ga", "Ga", "Ga", "Ga", "N", "N", "N", "N", "N", "N", "N", "Al", "Al", "Al", "Al", "Al", "Al", "Al", "N", "N", "N", "N", "N", "N", "N", "Ga", "Ga", "Ga", "Ga", "Ga", "Ga", "Ga", "N", "N", "N", "N", "N", "N", "N", "Al", "Al", "Al", "Al", "Al", "Al", "Al", "N", "N", "N", "N", "N", "N", "N", "Ga", "Ga", "Ga", "Ga", "Ga", "Ga", "Ga", "N", "N", "N", "N", "N", "N", "N", "Al", "Al", "Al", "Al", "Al", "Al", "Al", "N", "N", "N", "N", "N", "N", "N", "Ga", "Ga", "Ga", "Ga", "Ga", "Ga", "Ga", "N", "N", "N", "N", "N", "N", "N", "Al", "Al", "Al", "Al", "Al", "Al", "Al", "N", "N", "N", "N", "N", "N", "N", "Ga", "Ga", "Ga", "Ga", "Ga", "Ga", "Ga", "Sn", "Sn", "Sn", "Pt", "Sn", "Pt", "Pt", "Pt", "Pt", "Sn", "Sn", "Sn", "Sn", "Pt", "Pt", "Pt", "Pt", "Sn", "Sn", "Sn", "Sn", "Sn", "Sn", "Sn", "Sn", "Pt", "Pt", "Pt", "Pt"], "cartesian_positions_angstrom": [[-6.279, -2.75, -15.361], [-3.941, 4.07, -15.363], [-7.074, 1.359, -15.363], [-3.155, -0.008, -15.312], [-1.57, 4.516, -14.035], [-0.595, 0.483, -13.921], [-3.974, -2.479, -13.918], [-4.876, 1.947, -13.937], [-3.15, -0.006, -12.659], [-5.771, -0.209, -12.623], [-3.213, 6.006, -12.634], [-2.007, 2.362, -12.619], [-6.28, 3.626, -12.226], [-3.136, 5.515, -10.533], [-1.632, 2.697, -10.526], [-6.24, -0.036, -10.528], [-7.756, 2.759, -10.491], [-4.745, -2.831, -10.487], [-3.147, 0.001, -10.441], [-4.8, 2.804, -10.497], [-1.574, 4.541, -9.94], [-1.514, -0.822, -9.878], [-4.675, -1.001, -9.876], [-3.25, 1.825, -9.876], [-4.701, 4.579, -9.808], [-6.27, 1.788, -9.806], [-6.327, -3.635, -9.802], [-1.573, 4.54, -7.941], [-1.557, -0.896, -7.895], [-4.717, -0.926, -7.894], [-3.164, 1.825, -7.895], [-6.286, 1.797, -7.849], [-6.311, -3.626, -7.846], [-4.702, 4.555, -7.85], [-3.146, 0.001, -7.341], [-4.719, 2.728, -7.307], [-3.128, 5.462, -7.324], [-4.72, -2.726, -7.309], [-6.288, -0.02, -7.324], [-1.57, 8.172, -7.308], [-1.593, 2.733, -7.323], [-4.717, -2.726, -5.412], [-6.292, -0.009, -5.423], [-3.145, 0.0, -5.433], [-4.72, 2.725, -5.411], [0.002, 0.001, -5.411], [-1.581, 2.73, -5.422], [-3.137, 5.453, -5.423], [-6.295, -3.628, -4.767], [-1.573, 4.54, -4.76], [-4.715, -0.908, -4.766], [-6.292, 1.811, -4.766], [-1.574, -0.905, -4.766], [-3.148, 1.814, -4.766], [-4.713, 4.543, -4.766], [-6.291, -3.632, -2.798], [-1.573, 4.54, -2.798], [-4.718, -0.908, -2.798], [-6.291, 1.816, -2.798], [-1.573, -0.908, -2.798], [-3.145, 1.816, -2.798], [-4.718, 4.54, -2.798], [-4.718, -2.724, -2.226], [-6.291, 0.0, -2.226], [-3.145, 0.0, -2.226], [-4.718, 2.724, -2.226], [0.0, 0.0, -2.226], [-1.573, 2.724, -2.226], [-3.145, 5.448, -2.226], [-4.718, -2.724, -0.334], [-6.291, 0.0, -0.334], [-3.145, 0.0, -0.334], [-4.718, 2.724, -0.334], [0.0, 0.0, -0.334], [-1.573, 2.724, -0.334], [-3.145, 5.448, -0.334], [-6.291, -3.632, 0.334], [-1.573, 4.54, 0.334], [-4.718, -0.908, 0.334], [-6.291, 1.816, 0.334], [-1.573, -0.908, 0.334], [-3.145, 1.816, 0.334], [-4.718, 4.54, 0.334], [-6.291, -3.632, 2.3], [-1.573, 4.54, 2.3], [-4.718, -0.908, 2.3], [-6.291, 1.816, 2.3], [-1.573, -0.908, 2.3], [-3.145, 1.816, 2.3], [-4.718, 4.54, 2.3], [-4.718, -2.724, 2.872], [-6.291, 0.0, 2.872], [-3.145, 0.0, 2.872], [-4.718, 2.724, 2.872], [0.0, 0.0, 2.872], [-1.573, 2.724, 2.872], [-3.145, 5.448, 2.872], [-4.719, -2.728, 4.768], [-6.288, -0.002, 4.774], [-3.14, -0.003, 4.771], [-4.715, 2.718, 4.772], [0.003, -0.0, 4.778], [-1.569, 2.724, 4.766], [-3.143, 5.446, 4.771], [-6.293, -3.628, 5.432], [-1.571, 4.536, 5.428], [-4.712, -0.913, 5.423], [-6.288, 1.812, 5.428], [-1.57, -0.913, 5.428], [-3.136, 1.815, 5.424], [-4.719, 4.537, 5.42], [-3.128, 1.814, 7.385], [-4.705, -0.919, 7.386], [-4.717, 4.53, 7.381], [-6.297, -3.626, 7.403], [-1.57, 4.537, 7.395], [-1.567, -0.916, 7.407], [-6.287, 1.81, 7.411], [-3.151, 5.425, 7.956], [-6.291, -5.434, 7.943], [-6.277, -0.028, 7.948], [-3.145, 0.006, 7.958], [-1.576, 2.734, 8.007], [-4.691, 2.719, 7.945], [-4.712, -2.734, 7.976], [-3.12, 0.006, 9.852], [-1.59, 2.78, 9.906], [-4.687, 2.695, 9.832], [-4.718, -2.752, 9.857], [-3.174, 5.417, 9.863], [-6.286, -5.436, 9.881], [-6.244, -0.031, 9.854], [-1.569, -0.933, 10.372], [-6.264, 1.796, 10.302], [-1.563, 4.607, 10.616], [-6.3, -3.587, 10.614], [-4.751, 4.496, 10.606], [-4.67, -0.952, 10.591], [-3.128, 1.808, 10.653], [-4.199, -0.819, 13.191], [-4.806, 3.728, 13.167], [-0.611, 1.904, 13.194], [-3.224, 1.644, 13.108], [-1.626, 5.967, 13.132], [-1.643, -0.36, 14.385], [-5.645, 1.168, 14.456], [-2.387, 3.849, 14.581], [-4.797, -2.942, 14.707], [-7.193, 2.902, 15.842], [-6.359, -1.08, 15.868], [-3.957, 5.651, 15.873], [-3.21, 1.541, 15.938], [-4.769, -2.969, 17.446], [-1.634, -0.247, 17.314], [-5.562, 1.138, 17.344], [-2.389, 3.846, 17.384], [-4.756, 3.382, 18.435], [-1.629, 6.132, 18.438], [-3.985, -0.683, 18.427], [-0.844, 1.997, 18.432], [-4.76, -2.941, 20.3], [-1.632, -0.222, 20.314], [-5.544, 1.143, 20.307], [-2.39, 3.856, 20.297], [-4.744, 3.4, 21.364], [-1.62, 6.131, 21.319], [-3.979, -0.662, 21.381], [-0.841, 2.036, 21.379]]}}], "notes_on_the_results": {"notes": ["the search could add or remove atoms at the chemical potentials given, as if from a reservoir, and the interface energy includes what that gained; had the two crystals been their only source, with pure elements left over or the alloy's proportions shifted, the same cells would give 1.65 J/m², or less if those elements reacted in turn"]}, "run_times": ["structure search with the learned potential PET-MAD (168 atoms): 1,113 s on 16 vCPUs (AMD EPYC).", "r²SCAN relaxation in our DFT code (168 atoms): 320 s on 16 vCPUs (AMD EPYC).", "r²SCAN single point in our DFT code (168 atoms): 662 s on 16 vCPUs (AMD EPYC)."]}